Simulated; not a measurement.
{"formula": "TlBa2ReN4", "space_group": "P2_1/m", "property": "Bader charges", "method": {"name": "r²SCAN, with Bader's analysis of the density", "program": "our DFT code", "known_error": "In our tests on over 100 crystals, our DFT code's and VASP's mean charges of an element differed by 0.01 e in the median, and by about 0.3 e at most, in perchlorates, where our DFT code's match a calculation with all the electrons."}, "notes": ["Sites are numbered by element in the order of the structure's list, and are given only where an element's atoms differ by 0.05 e or more.", "A Bader charge is not an oxidation state: in a salt it's usually smaller, and in an alloy it also counts how the atoms share the space.", "Our own script averages the atoms' charges, and gives any maximum of the density on a bond between two like atoms of a non-metal or metalloid to those atoms.", "The values leave out spin–orbit coupling.", "The remaining notes are on the crystal's structure and ground state.", "The gap in r²SCAN is typically 20 to 30% too narrow, by our tests."], "structure": {"cell": {"a": 6.206, "b": 6.122, "c": 8.515, "beta": 96.51}, "sites": [["Tl", "2e", 0.2436, 0.25, 0.2205], ["Ba", "2e", 0.7281, 0.25, 0.0087], ["Ba", "2e", 0.7466, 0.25, 0.5118], ["Re", "2e", 0.2741, 0.25, 0.7124], ["N", "2e", 0.0274, 0.25, 0.8027], ["N", "2e", 0.1959, 0.25, 0.4994], ["N", "4f", 0.4387, 0.0097, 0.7682]], "relaxed_in": "r²SCAN", "starting_structure": "a calculated one from the Open Quantum Materials Database"}, "values": {"mean_charges_e": {"Tl": 0.51, "Ba": 1.49, "Re": 2.18, "N": -1.42}, "charges_of_unlike_sites_e": {"N1": -1.37, "N2": -1.43, "N3": -1.44}, "mean_basin_volumes_Å3": {"Tl": 28.0, "Ba": 25.5, "Re": 13.0, "N": 17.2}}, "ground_state": {"method": "r²SCAN", "program": "our DFT code", "energy_above_hull_meV_per_atom": 0, "magnetic_order": "none"}, "run_times": {"this_property": ["Our DFT code, r²SCAN single point with Bader charges (16 atoms, 120 k-points): 14 s on 16 vCPUs (Intel Xeon)."]}}